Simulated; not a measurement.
{"series": "Ions by the loss of X from SiI2X, in the gas", "what_changes": "the ligand X", "about": "These values are gathered from the members' own records, and the series may have further members that aren't given here. A pair of members is compared in the methods that have both. The methods disagree on it if two put it in opposite orders, each by more than any stated margin, and it's otherwise too close to tell if one is within that margin. Signs are counted likewise. A percentage is null where the mean size is within the margin. Agreement between methods doesn't show that they're right.", "quantities": [{"quantity": "the threshold at 0 K of dissociative attachment, with the electron on what is lost, in eV", "methods_and_checks": ["A threshold is the least energy that an electron has to bring for the parts at rest, with no barrier or resonance calculated, and a negative one means that the step gives out energy. Single points in PySCF, in a triple-zeta basis with diffuse functions (quadruple zeta for CCSD(T)), on ωB97X-D3(BJ) structures, with a shared spin–orbit shift and, unless the value is vertical, zero-point energy. A member may never have been made. Each ion has the lowest form that any start reached. Other isomers weren't searched for, and may lie lower. Thresholds of attachment aren't checked against measurements."], "members": [{"member": "e⁻ + SiHI2 → SiI2 + H⁻ (X = H)", "ωB97M-V": 1.24, "PBE0-D3(BJ)": 1.57, "r²SCAN-D4": 1.6, "B2GP-PLYP-D3(BJ)": 1.58, "CCSD(T)": 1.38}, {"member": "e⁻ + SiMeI2 → SiI2 + CH3⁻ (X = Me)", "ωB97M-V": 1.99, "PBE0-D3(BJ)": 2.31, "r²SCAN-D4": 2.29, "B2GP-PLYP-D3(BJ)": 2.16, "CCSD(T)": 2.03}, {"member": "e⁻ + SiFI2 → SiI2 + F⁻ (X = F)", "ωB97M-V": 1.26, "PBE0-D3(BJ)": 1.46, "r²SCAN-D4": 1.62, "B2GP-PLYP-D3(BJ)": 1.34, "CCSD(T)": 1.34}, {"member": "e⁻ + SiClI2 → SiI2 + Cl⁻ (X = Cl)", "ωB97M-V": -0.71, "PBE0-D3(BJ)": -0.43, "r²SCAN-D4": -0.38, "B2GP-PLYP-D3(BJ)": -0.56, "CCSD(T)": -0.64}, {"member": "e⁻ + SiBrI2 → SiI2 + Br⁻ (X = Br)", "ωB97M-V": -1.11, "PBE0-D3(BJ)": -0.81, "r²SCAN-D4": -0.77, "B2GP-PLYP-D3(BJ)": -0.92, "CCSD(T)": -1.06}, {"member": "e⁻ + SiI3 → SiI2 + I⁻ (X = I)", "ωB97M-V": -1.54, "PBE0-D3(BJ)": -1.2, "r²SCAN-D4": -1.2, "B2GP-PLYP-D3(BJ)": -1.29, "CCSD(T)": -1.48}], "agreement": {"margin": 0.05, "all methods": {"on_each_member's_sign": {"agree": 6, "disagree": 0}, "on_each_pair's_order": {"agree": 14, "disagree": 0, "too_close_to_tell": 1}}, "PBE0-D3(BJ) against ωB97M-V": {"on_each_member's_sign": {"agree": 6, "disagree": 0}, "on_each_pair's_order": {"agree": 14, "disagree": 0, "too_close_to_tell": 1}, "mean_difference": 0.295, "mean_absolute_difference_as_percent_of_the_mean_size": 22.5, "mean_absolute_difference_in_changes_between_members_as_percent_of_their_mean_size": 3.3}, "r²SCAN-D4 against ωB97M-V": {"on_each_member's_sign": {"agree": 6, "disagree": 0}, "on_each_pair's_order": {"agree": 14, "disagree": 0, "too_close_to_tell": 1}, "mean_difference": 0.338, "mean_absolute_difference_as_percent_of_the_mean_size": 25.9, "mean_absolute_difference_in_changes_between_members_as_percent_of_their_mean_size": 1.5}, "B2GP-PLYP-D3(BJ) against ωB97M-V": {"on_each_member's_sign": {"agree": 6, "disagree": 0}, "on_each_pair's_order": {"agree": 14, "disagree": 0, "too_close_to_tell": 1}, "mean_difference": 0.197, "mean_absolute_difference_as_percent_of_the_mean_size": 15.0, "mean_absolute_difference_in_changes_between_members_as_percent_of_their_mean_size": 6.1}, "CCSD(T) against ωB97M-V": {"on_each_member's_sign": {"agree": 6, "disagree": 0}, "on_each_pair's_order": {"agree": 14, "disagree": 0, "too_close_to_tell": 1}, "mean_difference": 0.0733, "mean_absolute_difference_as_percent_of_the_mean_size": 5.6, "mean_absolute_difference_in_changes_between_members_as_percent_of_their_mean_size": 2.2}}}, {"quantity": "the threshold at 0 K of dissociative ionisation, in eV", "methods_and_checks": ["A threshold is the least energy that an electron has to bring for the parts at rest, with no barrier or resonance calculated, and a negative one means that the step gives out energy. Single points in PySCF, in a triple-zeta basis with diffuse functions (quadruple zeta for CCSD(T)), on ωB97X-D3(BJ) structures, with a shared spin–orbit shift and, unless the value is vertical, zero-point energy. A member may never have been made. Each ion has the lowest form that any start reached. Other isomers weren't searched for, and may lie lower. The check that follows covers only the members that are marked as within it. On 16 measured thresholds of dissociative ionisation (of halomethanes, three hydrides and three carbonyls), ωB97M-V is off by a mean of 0.25 eV (2.1%), which passes the limit of 3% that was set beforehand, as do its trends."], "members": [{"member": "e⁻ + SiHI2 → SiI2⁺ + H + 2 e⁻ (X = H)", "ωB97M-V": 10.76, "PBE0-D3(BJ)": 10.73, "r²SCAN-D4": 10.74, "B2GP-PLYP-D3(BJ)": 10.67, "CCSD(T)": 10.78}, {"member": "e⁻ + SiMeI2 → SiI2⁺ + CH3 + 2 e⁻ (X = Me)", "ωB97M-V": 10.8, "PBE0-D3(BJ)": 10.8, "r²SCAN-D4": 10.63, "B2GP-PLYP-D3(BJ)": 10.7, "CCSD(T)": 10.76}, {"member": "e⁻ + SiFI2 → SiI2⁺ + F + 2 e⁻ (X = F)", "ωB97M-V": 13.36, "PBE0-D3(BJ)": 13.25, "r²SCAN-D4": 13.37, "B2GP-PLYP-D3(BJ)": 13.28, "CCSD(T)": 13.36}, {"member": "e⁻ + SiClI2 → SiI2⁺ + Cl + 2 e⁻ (X = Cl)", "ωB97M-V": 11.63, "PBE0-D3(BJ)": 11.66, "r²SCAN-D4": 11.66, "B2GP-PLYP-D3(BJ)": 11.54, "CCSD(T)": 11.56}, {"member": "e⁻ + SiBrI2 → SiI2⁺ + Br + 2 e⁻ (X = Br)", "ωB97M-V": 10.88, "PBE0-D3(BJ)": 11.02, "r²SCAN-D4": 11.02, "B2GP-PLYP-D3(BJ)": 10.89, "CCSD(T)": 10.88}, {"member": "e⁻ + SiI3 → SiI2⁺ + I + 2 e⁻ (X = I)", "ωB97M-V": 10.14, "PBE0-D3(BJ)": 10.34, "r²SCAN-D4": 10.27, "B2GP-PLYP-D3(BJ)": 10.21, "CCSD(T)": 10.14}], "agreement": {"margin": 0.05, "all methods": {"on_each_member's_sign": {"agree": 6, "disagree": 0}, "on_each_pair's_order": {"agree": 14, "disagree": 1}}, "PBE0-D3(BJ) against ωB97M-V": {"on_each_member's_sign": {"agree": 6, "disagree": 0}, "on_each_pair's_order": {"agree": 14, "disagree": 0, "too_close_to_tell": 1}, "mean_difference": 0.0383, "mean_absolute_difference_as_percent_of_the_mean_size": 0.8, "mean_absolute_difference_in_changes_between_members_as_percent_of_their_mean_size": 11.1}, "r²SCAN-D4 against ωB97M-V": {"on_each_member's_sign": {"agree": 6, "disagree": 0}, "on_each_pair's_order": {"agree": 14, "disagree": 0, "too_close_to_tell": 1}, "mean_difference": 0.02, "mean_absolute_difference_as_percent_of_the_mean_size": 0.7, "mean_absolute_difference_in_changes_between_members_as_percent_of_their_mean_size": 10.8}, "B2GP-PLYP-D3(BJ) against ωB97M-V": {"on_each_member's_sign": {"agree": 6, "disagree": 0}, "on_each_pair's_order": {"agree": 14, "disagree": 0, "too_close_to_tell": 1}, "mean_difference": -0.0467, "mean_absolute_difference_as_percent_of_the_mean_size": 0.7, "mean_absolute_difference_in_changes_between_members_as_percent_of_their_mean_size": 6.2}, "CCSD(T) against ωB97M-V": {"on_each_member's_sign": {"agree": 6, "disagree": 0}, "on_each_pair's_order": {"agree": 14, "disagree": 0, "too_close_to_tell": 1}, "mean_difference": -0.015, "mean_absolute_difference_as_percent_of_the_mean_size": 0.2, "mean_absolute_difference_in_changes_between_members_as_percent_of_their_mean_size": 3.0}}}, {"quantity": "the threshold at 0 K of dissociative attachment, with the electron on what remains, in eV", "methods_and_checks": ["A threshold is the least energy that an electron has to bring for the parts at rest, with no barrier or resonance calculated, and a negative one means that the step gives out energy. Single points in PySCF, in a triple-zeta basis with diffuse functions (quadruple zeta for CCSD(T)), on ωB97X-D3(BJ) structures, with a shared spin–orbit shift and, unless the value is vertical, zero-point energy. A member may never have been made. Each ion has the lowest form that any start reached. Other isomers weren't searched for, and may lie lower. Thresholds of attachment aren't checked against measurements."], "members": [{"member": "e⁻ + SiHI2 → SiI2⁻ + H (X = H)", "ωB97M-V": 0.29, "PBE0-D3(BJ)": 0.29, "r²SCAN-D4": 0.37, "B2GP-PLYP-D3(BJ)": 0.34, "CCSD(T)": 0.32}, {"member": "e⁻ + SiMeI2 → SiI2⁻ + CH3 (X = Me)", "ωB97M-V": 0.33, "PBE0-D3(BJ)": 0.37, "r²SCAN-D4": 0.26, "B2GP-PLYP-D3(BJ)": 0.37, "CCSD(T)": 0.3}, {"member": "e⁻ + SiFI2 → SiI2⁻ + F (X = F)", "ωB97M-V": 2.89, "PBE0-D3(BJ)": 2.82, "r²SCAN-D4": 3.0, "B2GP-PLYP-D3(BJ)": 2.96, "CCSD(T)": 2.9}, {"member": "e⁻ + SiClI2 → SiI2⁻ + Cl (X = Cl)", "ωB97M-V": 1.16, "PBE0-D3(BJ)": 1.22, "r²SCAN-D4": 1.29, "B2GP-PLYP-D3(BJ)": 1.21, "CCSD(T)": 1.1}, {"member": "e⁻ + SiBrI2 → SiI2⁻ + Br (X = Br)", "ωB97M-V": 0.41, "PBE0-D3(BJ)": 0.59, "r²SCAN-D4": 0.65, "B2GP-PLYP-D3(BJ)": 0.57, "CCSD(T)": 0.41}, {"member": "e⁻ + SiI3 → SiI2⁻ + I (X = I)", "ωB97M-V": -0.33, "PBE0-D3(BJ)": -0.09, "r²SCAN-D4": -0.1, "B2GP-PLYP-D3(BJ)": -0.11, "CCSD(T)": -0.32}], "agreement": {"margin": 0.05, "all methods": {"on_each_member's_sign": {"agree": 6, "disagree": 0}, "on_each_pair's_order": {"agree": 14, "disagree": 1}}, "PBE0-D3(BJ) against ωB97M-V": {"on_each_member's_sign": {"agree": 6, "disagree": 0}, "on_each_pair's_order": {"agree": 14, "disagree": 0, "too_close_to_tell": 1}, "mean_difference": 0.075, "mean_absolute_difference_as_percent_of_the_mean_size": 10.9, "mean_absolute_difference_in_changes_between_members_as_percent_of_their_mean_size": 11.2}, "r²SCAN-D4 against ωB97M-V": {"on_each_member's_sign": {"agree": 6, "disagree": 0}, "on_each_pair's_order": {"agree": 14, "disagree": 0, "too_close_to_tell": 1}, "mean_difference": 0.12, "mean_absolute_difference_as_percent_of_the_mean_size": 15.9, "mean_absolute_difference_in_changes_between_members_as_percent_of_their_mean_size": 10.8}, "B2GP-PLYP-D3(BJ) against ωB97M-V": {"on_each_member's_sign": {"agree": 6, "disagree": 0}, "on_each_pair's_order": {"agree": 14, "disagree": 0, "too_close_to_tell": 1}, "mean_difference": 0.0983, "mean_absolute_difference_as_percent_of_the_mean_size": 10.9, "mean_absolute_difference_in_changes_between_members_as_percent_of_their_mean_size": 6.7}, "CCSD(T) against ωB97M-V": {"on_each_member's_sign": {"agree": 6, "disagree": 0}, "on_each_pair's_order": {"agree": 14, "disagree": 0, "too_close_to_tell": 1}, "mean_difference": -0.00667, "mean_absolute_difference_as_percent_of_the_mean_size": 2.6, "mean_absolute_difference_in_changes_between_members_as_percent_of_their_mean_size": 3.1}}}]}